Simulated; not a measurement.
{"formula": "Cu2MnSiS4", "space_group": "Pmn2_1", "property": "magnetic ordering temperature, exchange couplings and magnons", "method": {"name": "r²SCAN fit to collinear orders' energies, with a classical Monte Carlo", "program": "The DFT code and UppASD 6.0.2", "known_error": "On insulators in our tests, it came within a quarter of the measured ordering temperature for 8 of 17, and was mostly too high."}, "notes": ["The couplings are from the energies of collinear orders, with the relaxed crystal held. 17 runs were made, in cells of up to 32 atoms. The k-meshes have 16 to 36 points.", "The Curie–Weiss temperature is much rougher than an ordering temperature, and can have the wrong sign where couplings compete.", "A coupling's neighbours are the number of such pairs that an atom of its first site has, on average.", "With the same couplings, quantum spins S would have mean-field and Curie–Weiss temperatures (S + 1)/S times as large as these classical ones.", "For Cr, Mn, Fe and Ni, r²SCAN's couplings are about 1.2 to 2.2 times too strong (judging by Alaei et al., arXiv:2504.15764). Classical spins order too low, which partly hides that in the temperature.", "The remaining notes are on the crystal's structure and ground state.", "r²SCAN can choose the wrong magnetic order, or give one to a crystal that really has none."], "caution": "Some of these results are doubtful; see the notes after them.", "values": {"neel_temperature_K": 8.9, "mean_field_temperature_K": 21, "curie_weiss_temperature_K": -24, "model_keeps_the_order": true, "magnon_bandwidth_meV": 2.3, "fastest_magnon_speed_km_per_s": 1.7, "mean_spins_with_what_they_induce_μB": {"Mn": 5.0}, "chief_couplings": [{"pair": "Mn–Mn", "distance_Å": 5.24, "neighbours": 4, "spins": "half opposed", "J_meV": -0.2}, {"pair": "Mn–Mn", "distance_Å": 6.16, "neighbours": 2, "spins": "opposed", "J_meV": -1.33}, {"pair": "Mn–Mn", "distance_Å": 7.49, "neighbours": 2, "spins": "opposed", "J_meV": -1.36}]}, "measured": ["The measured magnetic order of its Mn atoms is antiferromagnetic, at 2 K, by neutron diffraction, on a powder (Messegee et al., “Multifunctional Cu2TSiS4 (T = Mn and Fe): Polar Semiconducting Antiferromagnets with Nonlinear Optical Property”).", "The measured Néel temperature of its Mn atoms is 8 K, from the magnetic susceptibility, on a polycrystal (Messegee et al., “Multifunctional Cu2TSiS4 (T = Mn and Fe): Polar Semiconducting Antiferromagnets with Nonlinear Optical Property”).", "The measured Weiss temperature is −12.5 K, from the magnetic susceptibility, on a polycrystal (Messegee et al., “Multifunctional Cu2TSiS4 (T = Mn and Fe): Polar Semiconducting Antiferromagnets with Nonlinear Optical Property”).", "A real order can be non-collinear, or repeat over a longer distance than any of the few arrangements that are calculated.", "A measured Weiss temperature is the intercept of a fit, and depends on the range that is fitted and on the crystal field as well as on the exchange.", "Measured: Curie-Weiss temperature -12.5 K (from the magnetic susceptibility, on a polycrystal)."], "structure": {"cell": {"a": 7.491, "b": 6.379, "c": 6.159}, "sites": [["Cu", "4b", 0.2485, 0.1764, 0], ["Mn", "2a", 0, 0.3439, 0.4912], ["Si", "2a", 0, 0.6761, 0.9909], ["S", "2a", 0, 0.3569, 0.8838], ["S", "2a", 0, 0.6904, 0.3389], ["S", "4b", 0.2311, 0.8364, 0.8696]], "relaxed_in": "r²SCAN", "starting_structure": "a calculated one from the Materials Project"}, "ground_state": {"method": "r²SCAN", "program": "dft", "energy_above_hull_meV_per_atom": 0, "magnetic_order": "antiferromagnetic"}, "notes_on_the_results": {"notes": ["They are fitted to E = −Σ J e·e over pairs of unit vectors, so a positive J favours parallel spins. There are 6 couplings, out to 8.9 Å, which take in those of longer bonds. Of the couplings, 3 are too small to tell from none, and taken as none. The fit misses the energies by 0.20 meV per spin, where those energies span 6.0 meV per spin. So large a misfit could hide weak couplings that matter, so the results are rough.", "All of one atom's couplings add up to: Mn +5.38 meV. In such a sum each counts as positive where it favours this order. In the model, parallel spins lie 5.8 meV per spin above this order, with the structure held.", "In the model this order is stable against every small turn, so no spiral, canting or other order lies lower.", "Its layers or chains are hardly coupled, or their couplings cancel, and a lone layer or chain of such spins never quite orders. So the Monte Carlo's figure is only an estimate: the temperature at which the order spreads across the finite sample that was simulated, or across one of its layers. Whether and where the real crystal orders would depend on its anisotropy and on quantum fluctuations, which are left out.", "The magnons are from linear spin-wave theory without anisotropy. The long waves' speed in the slowest direction couldn't be settled.", "The remaining notes are on the crystal's structure and ground state.", "Without a U, the gap in r²SCAN of a compound with moments on an open d shell can be several times too narrow."]}, "run_times": {"this_property": ["r²SCAN single point, 7 runs (32 atoms, spin-polarised): from 20 s (16 k-points) to 36 s (3×3×3 k-mesh) on 16 vCPUs, summing to 2.9 min.", "r²SCAN single point, 10 runs (spin-polarised): from 43 s (16 atoms, 36 k-points) to 2.1 min (32 atoms, 16 k-points) on 4 vCPUs, summing to 14 min.", "UppASD, classical Heisenberg Monte Carlo temperature scan with the model's ground state and spin waves (4 spins and 16 couplings per cell, supercells of some thousands of spins): 31 s on 16 vCPUs (AMD EPYC).", "Together these used 1.8 vCPU-hours."]}}